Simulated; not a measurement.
{"formula": "V6Rh5Pt", "space_group": "Immm", "property": "orbital make-up of the electronic states", "method": {"name": "r²SCAN, with Löwdin's projections of the states", "program": "our DFT code", "known_error": "In our tests on 61 crystals, our DFT code and VASP agreed within 0.05 eV on a centre and 1 point on a share nine times in ten, but another choice of orbitals often changes a share by 10 to 60% of itself, and typically moves a centre by 0.1 eV, or by 0.3 for an early metal's d and 0.7 for a metal's p."}, "notes": ["Our DFT code projects the states on free atoms' orbitals, made orthogonal by Löwdin's method, and our own script averages over energy, so counts and shares are approximate.", "A shell's centre is the mean energy of the middle 80% of its filled states, over all its element's atoms, and its marks are the means around their 10% and 90% points. Its count includes its share of the bonds, so a formally empty shell has one too.", "Energies are from the Fermi level, and states are counted down to −12 eV, or −17 for V 3d. A shell may have gaps between its marks, so its centre is a mean and needn't be a level. Weight in a distant band can pull a mark far out, and the centre too.", "Densities of states are of both spins, and are converged to about 5%, except beside narrow peaks and in dips. Those at the Fermi level are averaged over about 0.1 eV, so beside a steep edge they take in its tail.", "The rest of the states lies in shells that aren't named, such as most elements' outer s, or in no orbital, as between the atoms. Most metals' empty p shells aren't projected on, so their neighbours' counts and shares take in part of that weight.", "These states are calculated without spin–orbit coupling, which would split Pt 5d.", "The remaining notes are on the crystal's structure and ground state.", "r²SCAN can give a metal moments that are too large, or that the real one lacks, and can choose the wrong order."], "caution": "The crystal's structure or ground state is in some doubt; see the notes after the results.", "values": {"filled_shells": {"V 3d": {"electrons_per_atom": 3.8, "centre_eV": -2.01, "lower_mark_eV": -4.8, "upper_mark_eV": -0.3}, "Rh 4d": {"electrons_per_atom": 8.2, "centre_eV": -3.22, "lower_mark_eV": -5.0, "upper_mark_eV": -1.2}, "Pt 5d": {"electrons_per_atom": 8.8, "centre_eV": -4.34, "lower_mark_eV": -5.6, "upper_mark_eV": -1.9}}, "states_at_the_fermi_level_per_eV_per_atom": 0.77, "mean_states_per_eV_per_atom_in_ranges_from_the_fermi_level": {"−1.5 to 0 eV": 1.06, "−0.3 to 0 eV": 0.86, "0 to 0.3 eV": 0.75, "0 to 1.5 eV": 1.18}, "shares_at_the_fermi_level_percent": {"V 3d": 67, "Rh 4d": 18, "Pt 5d": 2, "the rest": 12}, "states_at_the_fermi_level_per_eV_per_atom_of_its_element": {"V 3d": 1.04, "Rh 4d": 0.34, "Pt 5d": 0.23}}, "structure": {"cell": {"a": 3.854, "b": 7.316, "c": 11.624}, "sites": [["V", "4g", 0, 0.2442, 0], ["V", "8l", 0, 0.2525, 0.3308], ["Rh", "2b", 0, 0.5, 0.5], ["Rh", "4i", 0, 0, 0.1673], ["Rh", "4j", 0.5, 0, 0.3338], ["Pt", "2c", 0.5, 0.5, 0]], "relaxed_in": "r²SCAN", "starting_structure": "a calculated one from the Alexandria database"}, "ground_state": {"method": "r²SCAN", "program": "our DFT code", "energy_above_hull_meV_per_atom": 25, "magnetic_order": "antiferromagnetic", "kind_of_order_is_decided_in_this_method": false}, "notes_on_the_results": {"notes": ["Within 1.5 eV of the Fermi level the density of states, per eV and atom and averaged over about 0.1 eV, is highest (1.69) at +1.20 eV. Within 1.5 eV of the Fermi level it is lowest (0.75) at +0.10 eV.", "The remaining notes are on the crystal's structure and ground state.", "The magnetic order is undecided, since the lowest states are too close to rank with confidence."]}, "run_times": {"this_property": ["Our DFT code, r²SCAN single point with density of states (24 atoms, 180 k-points, 1,089-point k-mesh for the density of states, spin-polarised): 2.9 min on 16 vCPUs (AMD EPYC)."]}}